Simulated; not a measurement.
{"formula": "Fe3Ir", "space_group": "Immm", "property": "relaxed structure and formation energy", "method": {"name": "r²SCAN", "program": "dft", "known_error": "On magnetic metals in our tests, it missed measured formation enthalpies by 0.08 eV per atom and volumes by 2% on average. Its competing phases and elements may have used one too. Put on one zero, their energies agreed within 0.13 meV per atom in nine of ten, but about one magnetic run in fifty ended in another state."}, "notes": ["A learned potential took the relaxation's first steps, and DFT finished it. No distortion of lower symmetry was looked for, except any that an order of spins or orbitals brings, so the crystal may be unstable against one.", "The values with spin–orbit coupling rest on a further run, with no atom moved and the spins started along c. All the others leave it out.", "The hull is built from a list of measured and predicted phases of these elements, in the same method. Most of those were relaxed by a learned potential and then loosely by DFT, which in a few left the potential's cell as it was.", "In our tests the cohesive energies of 22 transition metals missed by 0.4 eV per atom on average, and a compound carries its elements' errors in proportion.", "The states at the Fermi level are averaged over about 0.1 eV.", "A label such as Fe1 counts that element's sites, in the structure's order.", "The formation energy is relative to ferromagnetic bcc Fe and fcc Ir.", "r²SCAN puts the magnetic metals Cr, Fe and Co too low in energy beside many of their compounds, so one that has been made can seem unstable, most of all where that element is among its competing phases. In our tests, the formation energies of CoSb, Co₂P, Zr₂Co, HfCo₂, FeGe, FeSi and Cr₃Si lay about 0.1 to 0.2 eV per atom above measured ones, but those of Pt's alloys with Cr or Fe (CrPt₃, FePt, FePt₃ and Fe₃Pt) lay about as far below.", "The magnetic orders were compared without spin–orbit coupling, which is strong on Ir, and can change which is lowest.", "r²SCAN can give a metal moments that are too large, or that the real one lacks, and can choose the wrong order."], "structure": {"cell": {"a": 2.918, "b": 4.172, "c": 8.342}, "sites": [["Fe", "2a", 0, 0, 0], ["Fe", "4j", 0.5, 0, 0.2464], ["Ir", "2c", 0.5, 0.5, 0]], "relaxed_in": "r²SCAN", "before_relaxation": {"source": "a calculated one from the Alexandria database", "space_group": "Immm", "cell": {"a": 2.91, "b": 4.198, "c": 8.356}, "sites": [["Fe", "2a", 0, 0, 0], ["Fe", "4j", 0.5, 0, 0.2442], ["Ir", "2c", 0.5, 0.5, 0]]}}, "values": {"formation_energy_eV_per_atom": -0.157, "energy_above_hull_meV_per_atom": 7, "cohesive_energy_eV_per_atom": 5.44, "band_gap_eV": 0.0, "states_at_fermi_level_per_eV_per_atom": 0.38, "unenhanced_sommerfeld_coefficient_mJ_per_K2_per_mol_of_atoms": 0.9, "density_g_per_cm3": 11.76, "volume_Å3_per_atom": 12.7, "magnetic_order": "ferromagnetic", "kind_of_order_is_decided_in_this_method": true, "net_moment_μB_per_formula_unit": 9.51, "formation_energy_with_spin_orbit_eV_per_atom": -0.158, "band_gap_with_spin_orbit_eV": 0.0, "states_at_fermi_level_with_spin_orbit_per_eV_per_atom": 0.39, "dimensions_of_bonding": 3, "is_polar": false, "nearest_neighbours_Å": {"Fe–Fe": 2.52, "Fe–Ir": 2.55}, "neighbours": {"Fe1": "10 Fe (4 at 2.52, 2 at 2.92 and 4 at 2.97 Å) and 4 Ir at 2.55 Å", "Fe2": "10 Fe (6 at 2.52 to 2.55 and 4 at 2.92 to 2.97 Å) and 4 Ir (2 at 2.57 and 2 at 2.93 Å)", "Ir": "12 Fe (4 at 2.55, 4 at 2.57 and 4 at 2.93 Å) and 2 Ir at 2.92 Å"}, "lowest_mixture_of_other_formulas": [{"formula": "Fe13Ir3", "space_group": "P4/mmm", "share_of_atoms": 0.8, "formation_energy_eV_per_atom": -0.133, "structure_is_by_analogy": true}, {"formula": "FeIr", "space_group": "Pm-3m", "share_of_atoms": 0.2, "formation_energy_eV_per_atom": -0.2, "structure_is_by_analogy": true}], "energy_above_that_mixture_meV_per_atom": -11}, "notes_on_the_results": {"notes": ["The crystal lies 7 meV per atom above another structure of this formula, one built by analogy with a form of Fe₃Co, in space group P4/mmm. That structure has a formation energy of −0.164 eV per atom and 12.7 Å³ per atom, and is listed with 4 atoms in its primitive cell. On its own mesh of k-points, that structure's gap is zero in r²SCAN."]}, "run_times": {"relaxation_and_ground_state": ["The learned potential PET-OMat, first guess at the structure, which DFT may not use (4 atoms): 10 s on 4 vCPUs (Intel Xeon).", "r²SCAN single point, 10 runs: from 6 s (4 atoms, 160 k-points, spin-polarised) to 19 s (8 atoms, 480 k-points, spin-polarised, light settings) on 4 vCPUs (AMD EPYC), summing to 2.1 min.", "r²SCAN single point, 7 runs (8 atoms, spin-polarised): from 10 s (480 k-points, light settings) to 21 s (512 k-points, light settings) on 16 vCPUs (AMD EPYC), summing to 1.7 min.", "r²SCAN relaxation, 4 runs (spin-polarised): from 12 s (4 atoms, 960 k-points, 6 steps) to 26 s (4 atoms, 4,096 k-points, 5 steps) on 16 vCPUs (AMD EPYC), summing to 68 s.", "r²SCAN single point (4 atoms, 960 k-points, spin-polarised, light settings): 26 s on 4 vCPUs (AMD EPYC).", "r²SCAN single point with band energies (4 atoms, 4,096 k-points, bands at 639 k-points, spin-polarised): 22 s on 16 vCPUs (AMD EPYC).", "r²SCAN single point with density of states (4 atoms, 3,087 k-points, spin-polarised): 13 s on 16 vCPUs (AMD EPYC).", "r²SCAN+SOC single point with density of states (4 atoms, 3,087 k-points): 1.9 min on 16 vCPUs (AMD EPYC).", "Together these used 96 vCPU-minutes."]}}